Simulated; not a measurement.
{"formula": "Lu2Ge2O7", "space_group": "P4_12_12", "property": "large polarons", "method": {"name": "r²SCAN, by Fröhlich's model and Feynman's solution of it, from the band masses, the Born charges and the vibrations at Γ", "program": "dft", "known_error": "In our tests on six simple semiconductors and halides, the electrons' coupling lay within 20% of the value that follows from measurements in five (listed by Devreese, arXiv:cond-mat/0004497) and was half of it in CuCl (whose measured phonon we took from memory), and holes, edges of d or f bands and compounds of Pb, Bi or Po weren't tested."}, "notes": ["r²SCAN puts lutetium's filled 4f level too high, which may make the holes too heavy. In our tests on 66 wide-gap oxides of Lu, their conductivity mass in r²SCAN was typically 1.5 times that on HSE06's bands, and in 20 it was over twice that.", "Masses are in electron masses, at the polar phonons' energy from each band edge, and α is the Fröhlich coupling. The model leaves out short-range forces, which can trap a carrier whatever its α.", "The remaining notes are on the crystal's structure and ground state.", "A real form can lie above another if it is made at high pressure or temperature. DFT can also misrank two forms, as r²SCAN puts rutile above anatase, and hcp Co above bcc.", "The gap in r²SCAN is typically 20 to 30% too narrow, by our tests."], "structure": {"cell": {"a": 6.725, "c": 12.236}, "sites": [["Lu", "8b", 0.1271, 0.3559, 0.1143], ["Ge", "8b", 0.101, 0.1497, 0.6322], ["O", "4a", 0.8045, 0.8045, 0], ["O", "8b", 0.0362, 0.0783, 0.8709], ["O", "8b", 0.0646, 0.6623, 0.1793], ["O", "8b", 0.1429, 0.3217, 0.2938]], "relaxed_in": "r²SCAN", "starting_structure": "a calculated one from the Materials Project"}, "values": {"electron_frohlich_coupling": 1.85, "electron_polaron_binding_meV": 118, "electron_polaron_mass_m_e": 0.6, "hole_frohlich_coupling": 8.03, "hole_polaron_binding_meV": null, "hole_polaron_mass_m_e": null, "mean_longitudinal_polar_phonon_meV": 62}, "ground_state": {"method": "r²SCAN", "program": "dft", "energy_above_hull_meV_per_atom": 18, "magnetic_order": "none"}, "notes_on_the_results": {"notes": ["ε∞ is 3.57 and ε₀ is 10.8, and 1/ε∞ − 1/ε₀, as a mean over directions, is 0.187. The longitudinal polar modes that screen most lie between 30 and 111 meV. One mean stands for them only roughly.", "Electrons, at Γ: the conductivity mass is 0.42, and α uses ⟨√m⟩² = 0.42. Summed over the polar modes, α is 1.85, and with a mean phonon of 62 meV the length √(ħ/2mω) is 12.2 Å. The polaron is bound by 118 meV, and its mass is 0.60.", "Holes, at Γ: the conductivity mass is 10, and α uses ⟨√m⟩² = 7.9. Summed over the polar modes, α is 8.03, and with a mean phonon of 62 meV the length √(ħ/2mω) is 2.8 Å. The polaron is bound by 603 meV, and its mass is 400. With the band's anisotropy, the coupling adds to the polaron's mass, to first order, as α = 9.39 would in a round band. By direction and band, the masses run from about 1.1 to 14 or more, so one mass stands for them only roughly. The polaron's binding and mass count as no value, since so strongly coupled a carrier may well trap itself and hop, which a large polaron's model doesn't describe. Many carriers would lie further from the edge than the band was followed, so the conductivity mass and the polaron's mass are rough.", "Each band within 0.12 eV of an edge is calculated out to 0.4 Å⁻¹ from it, and interpolated smoothly between the calculated directions. The conductivity mass is from the carriers' mean squared speed in those bands, by Boltzmann's weights. Their kT is set to two fifths of the phonons' energy, so that a parabolic band's current would be carried at that energy.", "For the coupling and the range of masses, a band is taken as a parabola in each direction, which understates α and the polaron's mass where it flattens further out. Where it doesn't reach the phonons' energy, the parabola is fitted where it comes nearest to that, and is rough. In the coupling, a split-off band counts by its Boltzmann factor at 300 K, or is left out if it's over 0.04 eV away and flat in some direction. A polaron's mass is the conductivity mass times the factor that Feynman's whole solution gives for the ellipsoid that best fits its band.", "The remaining notes are on the crystal's structure and ground state.", "The crystal lies 18 meV per atom above another structure of this formula, one built by analogy with a form of Ho₂Ge₂O₇, in space group Fd-3m."]}, "run_times": {"this_property": ["r²SCAN DFPT Γ-point phonons, permittivity and Born charges with their ground state (44 atoms, 16 k-points, 72-point k-mesh for the field's response in a reduced basis): 68 min on 16 vCPUs (AMD EPYC).", "r²SCAN single point with band energies (44 atoms, 16 k-points, bands at 49 k-points): 2.2 min on 16 vCPUs (AMD EPYC).", "Together these used 19 vCPU-hours."]}}